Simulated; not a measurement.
{"formula": "TaTl3Po4", "space_group": "I-43m", "property": "relaxed structure and formation energy", "method": {"name": "r²SCAN+rVV10", "program": "our DFT code", "known_error": "On compounds with a large volume per atom in our tests, it missed measured formation enthalpies by 0.06 eV per atom and volumes by 1.7% on average."}, "notes": ["One compound that might be among its lowest competing phases, Ta₂₁Po₁₃ (structure by analogy, space group P6mm, with 136 atoms in its primitive cell), went uncalculated, so the energy above the hull may be too low.", "A learned potential took the relaxation's first steps, and DFT finished it. No distortion of lower symmetry was looked for, except any that an order of spins or orbitals brings, so the crystal may be unstable against one.", "The values with spin–orbit coupling rest on a further run, with no atom moved. All the others leave it out. In our tests on six compounds, our DFT code and VASP differed by 0.01 eV per atom on average in the coupling's effect on the formation energy.", "The hull is built from a list of measured and predicted phases of these elements, in the same method. Most of those were relaxed by a learned potential and then loosely by DFT, which in a few left the potential's cell as it was.", "In our tests the cohesive energies of 22 transition metals missed by 0.4 eV per atom on average, and a compound carries its elements' errors in proportion.", "Without spin–orbit coupling, which lowers free atoms of Tl, Pb, Bi and Po, the cohesive energy is too high.", "The density takes Po's mass number as 209.", "Our list of phases has no other structure of this formula, so none was compared.", "Nearly all the compounds of Po from which the hull is built are copies of like elements' compounds, so a missing competing phase is likelier than usual.", "Polonium has no stable isotope, so this crystal is radioactive.", "Its two gaps alone don't show whether spin–orbit coupling has inverted the bands.", "Without spin–orbit coupling, the gap in r²SCAN+rVV10 of a compound of Pb, Bi or Po can be far wider than the real one, as it is in PbTe and Bi₂Te₃.", "With spin–orbit coupling a gap in r²SCAN+rVV10 is usually too narrow, unless the bands are inverted, so it needn't be nearer the real one than the gap without."], "caution": "Some of these results are doubtful; see the notes after them.", "structure": {"cell": {"a": 8.407}, "sites": [["Ta", "2a", 0, 0, 0], ["Tl", "6b", 0, 0.5, 0.5], ["Po", "8c", 0.185, 0.185, 0.185]], "relaxed_in": "r²SCAN+rVV10", "before_relaxation": {"source": "a guess, made by putting other elements into another crystal's structure, with its cell estimated from like compounds, by learned potentials and a fit to DFT's volumes", "space_group": "I-43m", "cell": {"a": 8.468}, "sites": [["Ta", "2a", 0, 0, 0], ["Tl", "6b", 0, 0.5, 0.5], ["Po", "8c", 0.186, 0.186, 0.186]]}}, "values": {"formation_energy_eV_per_atom": -0.15, "energy_above_hull_meV_per_atom": 41, "cohesive_energy_eV_per_atom": 3.3, "band_gap_eV": 1.34, "gap_is_direct": false, "least_direct_gap_eV": 1.45, "density_g_per_cm3": 9.11, "volume_Å3_per_atom": 37.13, "magnetic_order": "none", "formation_energy_with_spin_orbit_eV_per_atom": -0.063, "band_gap_with_spin_orbit_eV": 0.76, "least_direct_gap_with_spin_orbit_eV": 0.88, "dimensions_of_bonding": 3, "is_polar": false, "nearest_neighbours_Å": {"Ta–Po": 2.69, "Tl–Po": 3.44}, "neighbours": {"Ta": "4 Po at 2.69 Å [tetrahedron]", "Tl": "4 Po at 3.44 Å", "Po": "1 Ta at 2.69 Å and 3 Tl at 3.44 Å"}, "lowest_mixture_of_other_formulas": [{"formula": "Tl5Po3", "space_group": "I4/mcm", "share_of_atoms": 0.6, "formation_energy_eV_per_atom": -0.255, "structure_is_by_analogy": true}, {"formula": "Ta2Po3", "space_group": "C2/m", "share_of_atoms": 0.225, "formation_energy_eV_per_atom": -0.111, "structure_is_by_analogy": true}, {"formula": "TaPo4", "space_group": "P4/mcc", "share_of_atoms": 0.175, "formation_energy_eV_per_atom": -0.075, "structure_is_by_analogy": true}], "energy_above_that_mixture_meV_per_atom": 41}, "notes_on_the_results": {"notes": ["The formation energy is relative to bcc Ta, hcp Tl and simple cubic Po.", "The relaxed crystal is itself among the listed phases, one built by analogy with a form of Tl₃TaSe₄.", "No moments survive from a start with parallel spins.", "The band gap is indirect, from H to N. The least direct gap lies at N."]}, "run_times": {"relaxation_and_ground_state": ["The learned potential PET-MAD, first guess at the structure, which DFT may not use (8 atoms): 14 s on 4 vCPUs (AMD EPYC).", "Our DFT code, r²SCAN+rVV10 single point, 2 runs (8 atoms): 15 s (3×3×3 k-mesh) and 50 s (32 k-points, spin-polarised) on 4 vCPUs (Intel Xeon).", "Our DFT code, r²SCAN+rVV10 relaxation, 2 runs (8 atoms): 1.7 min (5×5×5 k-mesh, 6 steps) and 3.1 min (32 k-points, 10 steps) on 4 vCPUs (Intel Xeon).", "Our DFT code, r²SCAN+rVV10 single point with band energies, 2 runs (8 atoms, 32 k-points): 21 s (bands at 7 k-points) and 26 s (bands at 21 k-points) on 4 vCPUs (Intel Xeon).", "Our DFT code, r²SCAN+rVV10+SOC single point with band energies (8 atoms, 3×3×3 k-mesh, bands at 6 k-points): 93 s on 4 vCPUs (Intel Xeon).", "Our DFT code, r²SCAN+rVV10+SOC single point with band energies (8 atoms, 3×3×3 k-mesh, with a search for the band edges over many further k-points): 2.9 min on 16 vCPUs (Intel Xeon).", "Together these used 80 vCPU-minutes."]}}